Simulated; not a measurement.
{"formula": "YRe4B4", "space_group": "P4_2/nmc", "property": "Bader charges", "method": {"name": "r²SCAN, with Bader's analysis of the density", "program": "our DFT code", "known_error": "In our tests on over 100 crystals, our DFT code's and VASP's mean charges of an element differed by 0.01 e in the median, and by about 0.3 e at most, in perchlorates, where our DFT code's match a calculation with all the electrons."}, "notes": ["A Bader charge is not an oxidation state: in a salt it's usually smaller, and in an alloy it also counts how the atoms share the space.", "Our own script averages the atoms' charges, and gives any maximum of the density on a bond between two like atoms of a non-metal or metalloid to those atoms.", "Electrons between the atoms, as in an electride, count as an atom's unless the density has a maximum there.", "The values leave out spin–orbit coupling."], "values": {"mean_charges_e": {"Y": 1.73, "Re": 0.12, "B": -0.55}, "mean_basin_volumes_Å3": {"Y": 13.3, "Re": 15.5, "B": 8.4}}, "structure": {"origin_choice": 2, "cell": {"a": 5.327, "c": 7.694}, "sites": [["Y", "2a", 0.75, 0.25, 0.75], ["Re", "8g", 0.25, 0.5002, 0.61], ["B", "8g", 0.25, 0.0798, 0.8917]], "relaxed_in": "r²SCAN", "starting_structure": "a calculated one from the Materials Project"}, "ground_state": {"method": "r²SCAN", "program": "our DFT code", "energy_above_hull_meV_per_atom": 238, "magnetic_order": "none"}, "run_times": {"this_property": ["Our DFT code, r²SCAN single point with Bader charges (18 atoms, 392 k-points): 61 s on 4 vCPUs (AMD EPYC)."]}}